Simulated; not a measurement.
{"formula": "Ce4NpO10", "space_group": "I4/mmm", "property": "relaxed structure and formation energy", "method": {"name": "r²SCAN", "program": "dft", "known_error": "On compounds of Pa to Cm in our tests, with or without rVV10, it missed over 50 measured formation enthalpies by 0.07 to 0.08 eV per atom and 147 volumes by 2.2% on average."}, "notes": ["A learned potential took the relaxation's first steps, and DFT finished it. No distortion of lower symmetry was looked for, except any that an order of spins or orbitals brings, so the crystal may be unstable against one.", "The values with spin–orbit coupling rest on a further run, with no atom moved and the spins started along c. All the others leave it out. With Pa to Cm we haven't tested the coupling's effect on the formation energy against measurement, and it can differ much between functionals and between programs.", "The hull is built from a list of measured and predicted phases of these elements, in the same method. Most of those were relaxed by a learned potential and then loosely by DFT, which in a few left the potential's cell as it was.", "In our tests the cohesive energies of Th to Cm missed by up to 1 eV per atom.", "A label such as Ce1 counts that element's sites, in the structure's order.", "The formation energy is relative to fcc Ce, α-Np and O₂ molecules.", "A partly filled 5f shell has several states in r²SCAN, and a calculation can end in one that is up to 0.1 eV per atom above the lowest, with another gap and another ranking of the magnetic orders.", "The moments on neptunium are the spins alone, without the orbital moment, which opposes the spin and is usually as large or larger. The real moments on neptunium, and their order, may be quite different, or they may vanish.", "Neptunium has no stable isotope, so this crystal is radioactive.", "Its two gaps alone don't show whether spin–orbit coupling has inverted the bands.", "With spin–orbit coupling a gap in r²SCAN is usually too narrow, unless the bands are inverted, so it needn't be nearer the real one than the gap without.", "r²SCAN can choose the wrong magnetic order, or give one to a crystal that really has none."], "caution": "Some of these results are doubtful; see the notes after them.", "values": {"formation_energy_eV_per_atom": -3.715, "energy_above_hull_meV_per_atom": 1, "cohesive_energy_eV_per_atom": 6.96, "band_gap_eV": 0.3, "gap_is_direct": false, "least_direct_gap_eV": 0.35, "density_g_per_cm3": 7.93, "volume_Å3_per_atom": 13.37, "magnetic_order": "ferromagnetic", "kind_of_order_is_decided_in_this_method": false, "net_moment_μB_per_formula_unit": 3.0, "formation_energy_with_spin_orbit_eV_per_atom": -3.72, "band_gap_with_spin_orbit_eV": 0.17, "dimensions_of_bonding": 3, "is_polar": false, "nearest_neighbours_Å": {"Np–O": 2.34, "Ce–O": 2.35}, "neighbours": {"Ce1": "8 O at 2.35 Å [CeO₈ cube]", "Ce2": "8 O (4 at 2.35 and 4 at 2.36 Å) [CeO₈ cube]", "Np": "8 O at 2.34 Å [NpO₈ cube]", "O1": "4 Ce at 2.35 Å", "O2": "2 Np at 2.34 Å and 2 Ce at 2.36 Å", "O3": "4 Ce at 2.35 Å"}, "shortest_distances_of_other_pairs_Å": {"Ce–Ce": 3.84, "Ce–Np": 3.84, "Np–Np": 3.84}, "lowest_mixture_of_other_formulas": [{"formula": "Ce2NpO6", "space_group": "Immm", "share_of_atoms": 0.6, "formation_energy_eV_per_atom": -3.714, "structure_is_by_analogy": true}, {"formula": "CeO2", "space_group": "Fm-3m", "share_of_atoms": 0.4, "formation_energy_eV_per_atom": -3.718, "structure_is_from": "the Materials Project"}], "energy_above_that_mixture_meV_per_atom": 1}, "structure": {"cell": {"a": 3.843, "c": 27.166}, "sites": [["Ce", "4e", 0, 0, 0.2], ["Ce", "4e", 0, 0, 0.4], ["Np", "2a", 0, 0, 0], ["O", "4d", 0, 0.5, 0.25], ["O", "8g", 0, 0.5, 0.0493], ["O", "8g", 0, 0.5, 0.1499]], "relaxed_in": "r²SCAN", "before_relaxation": {"source": "a guess, made by putting other elements into another crystal's structure, and relaxing or resizing it with learned potentials", "space_group": "I4/mmm", "cell": {"a": 3.84, "c": 27.174}, "sites": [["Ce", "4e", 0, 0, 0.2], ["Ce", "4e", 0, 0, 0.4], ["Np", "2a", 0, 0, 0], ["O", "4d", 0, 0.5, 0.25], ["O", "8g", 0, 0.5, 0.0494], ["O", "8g", 0, 0.5, 0.1498]]}}, "notes_on_the_results": {"notes": ["Through its 8 O, Ce1 shares edges with 12 Ce. Through its 8 O, Ce2 shares edges with 8 Ce and 4 Np. Through its 8 O, Np shares edges with 8 Ce and 4 Np.", "Another structure of this formula, one built by analogy in space group C2/m, lies 1 meV per atom below the crystal, which counts as a tie, and has nearly the same volume.", "The relaxed crystal is itself among the listed phases, one built by analogy with a form of Ce₄ThO₁₀.", "The magnetic order is undecided, since the lowest states are too close to rank with confidence.", "The magnetic order is in doubt, since the runs that ranked the orders may have filled the orbitals differently.", "The band gap is indirect, from the zone-boundary point k = (0.5, 0.5, 0) to the zone-boundary point k = (0.5, 0, 0.5). Both edges of the gap belong to the majority spin. The least direct gap within one spin lies at the zone-boundary point k = (0.5, 0.5, 0.5). r²SCAN puts the filled 5f levels of neptunium too high and the empty ones too low, so the real gap may be much wider than r²SCAN's, as it was by 1.5 to 2 eV in our tests of three dioxides. Here k is in the reciprocal axes of the conventional cell."]}, "run_times": {"relaxation_and_ground_state": ["The learned potential PET-OMat, first guess at the structure, which DFT may not use (15 atoms): 12 s on 4 vCPUs (AMD EPYC).", "r²SCAN single point, 8 runs: from 22 s (15 atoms, 81 k-points, light settings) to 4.5 min (30 atoms, 50 k-points, spin-polarised, light settings) on 4 vCPUs (Intel Xeon), summing to 14 min.", "r²SCAN single point, 5 runs (30 atoms, spin-polarised): from 51 s (50 k-points, light settings) to 10 min (98 k-points) on 16 vCPUs (Intel Xeon), summing to 20 min.", "r²SCAN relaxation, 5 runs (spin-polarised): from 79 s (15 atoms, 200 k-points, 6 steps) to 27 min (30 atoms, 64 k-points, 6 steps) on 16 vCPUs (Intel Xeon), summing to 42 min.", "r²SCAN single point with band energies, 2 runs (15 atoms, 200 k-points, spin-polarised): 27 s (bands at 92 k-points) and 53 s (bands at 26 k-points) on 16 vCPUs.", "r²SCAN single point with band energies (15 atoms, 81 k-points, bands at 15 k-points, spin-polarised): 2.4 min on 4 vCPUs (Intel Xeon).", "r²SCAN+SOC single point with band energies, 2 runs (15 atoms, 81 k-points): 3.2 min (bands at 15 k-points) and 4.7 min (with a search for the band edges over many further k-points) on 16 vCPUs (Intel Xeon).", "Together these used 20 vCPU-hours."]}}